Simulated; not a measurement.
{"formula": "CrMnIrAl", "space_group": "F-43m", "property": "magnetocrystalline anisotropy and orbital moments", "method": {"name": "r²SCAN with spin–orbit coupling, by second variation with a local stand-in for r²SCAN's exchange–correlation kernel in the spins' response", "program": "dft", "known_error": "We haven't tested its orbital moments against measurements."}, "notes": ["Orbital moments are means over a site's atoms, within atomic spheres, in second variation, and positive where parallel to the atom's spin.", "The finest k-mesh has 729 points, with 43 empty bands and a smearing of 0.1 eV.", "The remaining notes are on the crystal's structure and ground state.", "r²SCAN can give a metal moments that are too large, or that the real one lacks, and can choose the wrong order."], "values": {"anisotropy_constant_MJ_per_m3": null, "spin_magnetisation_T": 0.22, "orbital_moments_μB": {"spins along a": {"Cr": 0.018, "Mn": 0.03, "Ir": -0.006}}}, "structure": {"cell": {"a": 6.033}, "sites": [["Cr", "4a", 0, 0, 0], ["Mn", "4c", 0.25, 0.25, 0.25], ["Ir", "4b", 0.5, 0.5, 0.5], ["Al", "4d", 0.75, 0.75, 0.75]], "relaxed_in": "r²SCAN", "starting_structure": "a calculated one from the Open Quantum Materials Database"}, "ground_state": {"method": "r²SCAN", "program": "dft", "energy_above_hull_meV_per_atom": 0, "magnetic_order": "ferrimagnetic"}, "notes_on_the_results": {"notes": ["In the calculated order, spins are opposed in all of the Cr–Mn pairs at 2.61 Å. The real crystal's pattern can be another.", "Spin–orbit coupling is added to the collinear state by second variation. In r²SCAN the spin moments within atomic spheres are Cr −2.80, Mn 3.67, Ir 0.26 μB.", "The crystal and its order are cubic, so to second order in the coupling no direction is favoured. The fourth-order constant that is left isn't calculated. In a metal it is usually some hundredths of a MJ/m³, but can be much more where an atom has a large orbital moment."]}, "run_times": {"this_property": ["r²SCAN single point with force-theorem magnetic anisotropy (4 atoms, 9×9×9 k-mesh, spin-polarised): 32 s on 4 vCPUs (AMD EPYC)."]}}